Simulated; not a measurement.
{"formula": "CaNiAl6", "space_group": "P4/mmm", "property": "optical response and colour of a metal", "method": {"name": "r²SCAN", "program": "dft", "known_error": "In our tests on 21 metals, its reflectance near 633 nm missed the measured one by 4 percentage points in the median, but by 19 to 28 in copper, TiN and AuAl₂, and in an earlier test by 38 in VN."}, "notes": ["The spectrum is that of independent particles, without local fields or spin–orbit coupling. The free electrons' damping isn't calculated, but taken as 0.1 eV. The transitions between bands are smeared by 0.1 eV, and their lifetimes, which would smooth peaks and dips, are left out.", "A reflectance is a flat surface's at normal incidence, and the colour is that of its mirror reflection in daylight. They and ε are means over polarisations. The film is free-standing and has that mean ε, and the sunlight is AM1.5G. The sphere is far smaller than the wavelength, and a value for a range is a mean over photon energy. The dip is the lowest clear local minimum from 390 to 750 nm, and its place is only rough.", "The lowest plasmon is taken as the first energy at which ε₁ rises through zero with an ε₂ under 2, or under 5 if that zero is sharp. The strongest peak of energy loss can lie far higher. Over 8 eV ε₁ often grazes zero, so the plasmon can be many eV wide, and another zero could have counted. Its energy hasn't been tested against measurement."], "structure": {"cell": {"a": 4.148, "c": 8.51}, "sites": [["Ca", "1a", 0, 0, 0], ["Ni", "1b", 0, 0, 0.5], ["Al", "2h", 0.5, 0.5, 0.1488], ["Al", "4i", 0, 0.5, 0.3426]], "relaxed_in": "r²SCAN", "starting_structure": "a calculated one from the Alexandria database"}, "values": {"unscreened_plasma_energy_of_free_electrons_eV": 5.25, "least_unscreened_plasma_energy_over_polarisations_eV": 4.71, "polarisation_of_plasmon_and_onset": "across c", "lowest_plasmon_eV": 14.69, "interband_onset_eV": null, "reflectance_percent": {"450 nm": 59, "550 nm": 57, "633 nm": 49, "650 nm": 49}, "permittivity_at_633_nm": {"ε1": 5.2, "ε2": 19}, "dip_in_reflectance": {"wavelength_nm": 630, "reflectance_percent": 49}, "interband_ε2": {"0.5 eV": 60, "0.75 eV": 26, "1 eV": 20, "1.25 eV": 18, "1.5 eV": 20, "2 eV": 19, "3 eV": 21, "5 eV": 5.3}, "colour_CIELAB": {"L*": 79, "a*": -3, "b*": -4, "C*": 5}, "sunlight_absorbed_by_an_opaque_piece_percent": 40, "daylight_through_a_10_nm_film_percent": 18, "width_of_hyperbolic_range_eV": 0.0, "absorption_of_a_small_sphere_in_water_um2_per_um3": {"400 to 700 nm": 11, "700 to 1350 nm": 6.7}, "mean_interband_ε2_from_800_to_2500_nm": 25}, "ground_state": {"method": "r²SCAN", "program": "dft", "energy_above_hull_meV_per_atom": 13, "magnetic_order": "none"}, "notes_on_the_results": {"notes": ["The free electrons' plasma energy is 5.25 eV (5.5 across c and 4.7 along c). The plasmon is given for light polarised across c, where the crystal conducts best. That polarisation's ε₁ first rises through zero at 1.66 eV, but with an ε₂ of 17 that is too damped to count as a plasmon. The lowest zero that is sharp, or has little loss, is the plasmon at 14.69 eV.", "Up to 8 eV, the mean ε₂ of the transitions between bands has a local peak of 25 at 2.3 eV. For light polarised across c, the ε₂ of the transitions between bands is already over 1 at 0.3 eV, the lowest energy that is looked at, so no onset is given. A clear window, in which it stays under 1 just above the plasmon, is looked for only where the plasmon lies under 5 eV.", "At 633 nm, depending on the polarisation, it reflects 47% across c and 53% along c, a contrast of 7 points by the unrounded values.", "Between 0.5 and 5 eV, a small sphere of it in water absorbs with its most prominent peak at 1.80 eV, where its cross-section for each volume is 9.4 μm² per μm³ and ε is 3.0 + 16i for the polarisation that absorbs most. By 5 eV that cross-section has risen further, to 77. The sphere's plasmon needs ε₁ near −3.5 and a small ε₂.", "From 1.36 eV to 1.65 eV, ε₁ is negative for one polarisation and positive for another, and that is the widest of several such stretches. But to count as hyperbolic it has to be larger in size than ε₂ in both, and no such range is 0.05 eV wide. Within that stretch it comes nearest at 1.40 eV, where ε is −1.6 + 18i across c and 1.9 + 21i along c."]}, "run_times": {"this_property": ["r²SCAN single point with independent-particle optics (8 atoms, 432 k-points, 54 empty bands, k·p interpolation between the k-points): 3.6 min on 4 vCPUs (AMD EPYC)."]}}